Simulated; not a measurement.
{"title": "On LaF₃(0001), one La atom takes 1 CO", "sort": "ligand addition", "process": "A model of a step in thermal atomic layer etching. Materials and reagents are varied systematically, so this pair needn't be a known or workable etch.", "surface": "LaF₃(0001). The reacting atom is one of the top La atoms, chosen for its low coordination. It starts with 9 F as neighbours, of which no F is terminal.", "notation": "Each energy is that of its equation's right side less the left, so it's negative where energy is released. What isn't in square brackets is a gas.", "series": [{"series": "On fluorides and fluorinated surfaces, a metal atom takes 1 CO", "what_changes": "the surface", "here": "LaF₃(0001)"}, {"series": "On LaF₃(0001), one La atom takes 1 of a neutral base", "what_changes": "the ligand", "here": "CO"}, {"series": "On LaF₃(0001), one La atom takes one CO after another", "what_changes": "their number", "here": 1}], "method": {"slab": "The slab was cut from the crystal, at r²SCAN+rVV10's lattice, as a stoichiometric and nonpolar one whose ending the learned potential PET-MAD chose. Both its sides were relaxed in r²SCAN+rVV10 before its lowest atoms were held. For this record DFT relaxed all but the 24 held atoms of the slab's 108 (La₂₇F₈₁), in a periodic cell of 12.39 by 12.39 Å at 60° (1.33 nm²) that is 30 Å high.", "dft": "Plane-wave PAW DFT in our DFT code, with a cutoff of 570 eV (around which the plane waves fade out), the Γ point alone, Gaussian smearing of 0.02 eV and a dipole correction. Each gas is one molecule in a box, at the same cutoff. Structures were converged on r²SCAN+rVV10's own forces, to 0.03 eV/Å unless a doubt says otherwise, by our optimiser, in which a learned potential only chooses the next point. Each energy is then a single point with a search for lower electronic states, magnetic ones included. The values in HSE06-D3(BJ), rev-vdW-DF2, RPBE and ωB97M-V are such single points on r²SCAN+rVV10's structures, and not those methods' own minima or saddles. RPBE has no dispersion term, so can put a state that dispersion binds, as it does a large adsorbed molecule, far too high.", "search": "Each changed surface was searched with the potential PET-MAD-S 1.6, learned from r²SCAN without spin, with D3(BJ) added, in 144 to 480 relaxations from random starts, short hot dynamics, ligands placed anew and hops of anions. Only forms in which every ligand is whole and bonded to the reacting atom, and no other metal atom has moved by over 1.6 Å, were counted. Those counts include a deeper search, from new starts and with more moves of anions, for the surface without its La atom and 3 F. The vacancy was also searched without the limit on moves, which gained 0.1 eV at most. Molecules' shapes and spins were searched with the learned potential OrbMol-v2. DFT relaxed the lowest one or few of each, and its own lowest is given. A lower form may exist.", "crystal": "The bulk crystal is LaF₃ in the space group P-3c1, relaxed in r²SCAN+rVV10, with a 4×4×3 mesh of k-points."}, "known_errors": ["This sort of step hasn't been checked against measurements on surfaces.", "A search with twice the effort and another seed led DFT to a form of one of the changed surfaces over 0.1 eV lower in 11 of 46 repeated cases (by up to 1.33 eV). Those repeats were made without any deeper search. On halides, slabs with 1.5 to 2.1 times the atoms changed 12 cases' energies by 0.076 eV on average (2.1% of their mean size), and by at most 0.22. VASP, on the same structures and where it found the same total moments, changed 26 cases' energies by 0.035 eV on average (1.3% of their mean size), and by at most 0.18. A finer k-mesh changed 24 cases' energies by 0.007 eV on average (0.2% of their mean size), and by at most 0.08.", "With two or more ligands on the atom, one search alone can miss a far lower form. ", "Molecules and crystals passed our check of the changes between like cases, against measured or tabulated enthalpies, which include the vibrations that these energies lack. r²SCAN+rVV10's mean errors, with their shares of the enthalpies' mean size, were 0.17 eV (5%) for 19 sublimations of halides, 0.10 eV (9%) for 13 gaseous dimers and adducts, 0.31 eV (33%) for 9 gas reactions that each exchange two to four F for Cl (half of it from InF₃ alone) and 0.33 eV (35%) for 4 reactions that form gaseous acetylacetonates. In the first two groups its values mostly lie above the enthalpies. On r²SCAN+rVV10's structures the four shares were 4, 8, 50 and 52% in HSE06-D3(BJ); 11, 10, 39 and 46% in rev-vdW-DF2; 43, 42, 41 and 53% in RPBE; 4, 5, 35 and 24% in ωB97M-V.", "Energies are electronic ones, extrapolated to no smearing, with no zero-point, thermal or entropy terms and no spin–orbit coupling. They hold for this slab and coverage, and the slab's size wasn't varied for this case.", "These are differences between minima. No barrier was calculated, nor any decomposition of the ligands, and each gas is the one written molecule, though some would condense or form larger ones."], "values": [{"quantity": "energy to take up the last ligand", "definition": "[the starting surface] + CO → [the surface with 1 CO on its La atom]", "eV": {"r²SCAN+rVV10": -0.37, "HSE06-D3(BJ)": -0.35, "rev-vdW-DF2": -0.31, "RPBE": -0.02, "ωB97M-V": -0.36}, "agreement": "The 4 methods with dispersion agree on the sign, and span 0.06 eV, or 16% of r²SCAN+rVV10's value."}, {"quantity": "energy for the atom to leave with its ligands", "definition": "[the surface with 1 CO on its La atom] → [the surface without its La atom and 3 F] + LaF₃(CO)", "eV": {"r²SCAN+rVV10": 6.36, "HSE06-D3(BJ)": 5.9, "rev-vdW-DF2": 5.32, "RPBE": 2.83, "ωB97M-V": 6.54}, "agreement": "The 4 methods with dispersion agree on the sign, and span 1.22 eV, or 19% of r²SCAN+rVV10's value. RPBE, without dispersion, has the same sign as r²SCAN+rVV10."}, {"quantity": "energy for the atom to leave as its plain halide", "definition": "[the starting surface] → [the surface without its La atom and 3 F] + LaF₃", "eV": {"r²SCAN+rVV10": 6.3, "HSE06-D3(BJ)": 5.88, "rev-vdW-DF2": 5.32, "RPBE": 3.04, "ωB97M-V": 6.5}, "agreement": "The 4 methods with dispersion agree on the sign, and span 1.18 eV, or 19% of r²SCAN+rVV10's value. RPBE, without dispersion, has the same sign as r²SCAN+rVV10."}, {"quantity": "energy of the whole removal from this site", "definition": "[the starting surface] + CO → [the surface without its La atom and 3 F] + LaF₃(CO)", "eV": {"r²SCAN+rVV10": 5.99, "HSE06-D3(BJ)": 5.54, "rev-vdW-DF2": 5.01, "RPBE": 2.8, "ωB97M-V": 6.18}, "agreement": "The 4 methods with dispersion agree on the sign, and span 1.17 eV, or 20% of r²SCAN+rVV10's value. RPBE, without dispersion, has the same sign as r²SCAN+rVV10."}, {"quantity": "energy of the whole removal from the bulk crystal", "definition": "[one La atom's share of the bulk crystal] + CO → LaF₃(CO)", "eV": {"r²SCAN+rVV10": 4.25, "HSE06-D3(BJ)": 4.07, "rev-vdW-DF2": 3.61, "RPBE": 2.14, "ωB97M-V": 4.41}, "agreement": "The 4 methods with dispersion agree on the sign, and span 0.80 eV, or 19% of r²SCAN+rVV10's value. RPBE, without dispersion, has the same sign as r²SCAN+rVV10."}], "states": {"about": "All of these are r²SCAN+rVV10's, unless a key names another method. An atom's number is its place in the cell, and a bonded neighbour is any atom within about 1.3 times the sum of the covalent radii. A slab's gap and edges are those of the whole thin slab at its k-points, surface states and underside included, so they aren't the material's own. Where a molecule has no bound empty level, its LUMO is a state of its box. The dipole is the whole cell's, and is positive where its positive end is on top. Numbers differ from state to state. Positions are those of the reacting atom, its ligands and their bonded neighbours, or of the atoms around a vacancy, with the vacuum along +z.", "each": [{"state": "the starting surface", "formula": "La₂₇F₈₁", "bonded_neighbours_Å": {"La27": "9 F at 2.37 to 2.97"}, "bonds_that_tie_it_to_the_surface_Å": {"La27": [2.37, 2.41, 2.42, 2.43, 2.48, 2.49, 2.51, 2.59, 2.97]}, "bader_charges_e": {"La27": 2.39}, "gap_eV": {"r²SCAN+rVV10": 6.93, "HSE06-D3(BJ)": 9.03}, "band_edges_from_the_vacuum_eV": {"r²SCAN+rVV10": {"highest_filled": -8.97, "lowest_empty": -2.04}, "HSE06-D3(BJ)": {"highest_filled": -10.04, "lowest_empty": -1.01}}, "dipole_e_Å": 0.01, "positions_Å": "La27 4.07 2.27 14.47; F65 6.55 1.16 13.26; F75 4.26 2.13 12.07; F83 3.93 4.47 13.26; F84 1.91 1.52 13.26; F85 4.13 0.00 13.67; F86 2.06 3.58 15.10; F87 6.19 3.58 14.66; F98 5.65 0.96 15.67; F99 2.54 0.83 15.67"}, {"state": "the surface with 1 CO on its La atom", "formula": "La₂₇COF₈₁", "other_starts_relaxed_by_dft_lie_higher_by_eV": [0.0], "bonded_neighbours_Å": {"La27": "9 F at 2.39 to 2.92, C109 2.95"}, "bonds_that_tie_it_to_the_surface_Å": {"La27": [2.39, 2.41, 2.43, 2.44, 2.49, 2.5, 2.53, 2.63, 2.92]}, "ligands'_bonds_to_metal_atoms_Å": ["CO: C109–La27 2.95"], "rise_from_its_starting_place_Å": 0.02, "bader_charges_e": {"La27": 2.38, "C109": 1.21, "sum over the ligands": 0.02}, "gap_eV": {"r²SCAN+rVV10": 6.48, "HSE06-D3(BJ)": 8.19}, "band_edges_from_the_vacuum_eV": {"r²SCAN+rVV10": {"highest_filled": -8.87, "lowest_empty": -2.39}, "HSE06-D3(BJ)": {"highest_filled": -9.95, "lowest_empty": -1.76}}, "dipole_e_Å": 0.08, "positions_Å": "La27 4.09 2.26 14.49; F65 6.52 1.21 13.27; F75 4.24 2.12 12.06; F83 3.99 4.48 13.29; F84 1.89 1.48 13.27; F85 4.13 0.00 13.68; F86 2.06 3.59 15.06; F87 6.19 3.58 14.75; F98 5.67 0.92 15.69; F99 2.53 0.83 15.69; C109 4.14 3.11 17.32; O110 4.14 3.47 18.39"}, {"state": "CO", "formula": "CO", "bader_charges_e": {"C1": 1.21}}, {"state": "the surface without its La atom and 3 F", "formula": "La₂₆F₇₈", "other_starts_relaxed_by_dft_lie_higher_by_eV": [0.05, 0.15], "bonded_neighbours_Å": {"F82": "La15 2.37, La26 2.47, La14 2.67", "F73": "La25 2.37, La26 2.58, La24 2.66", "F81": "La5 2.45, La24 2.46, La22 2.61", "F94": "La7 2.43, La19 2.55, La25 2.61", "F84": "La19 2.33, La22 2.37", "F83": "La7 2.31, La14 2.42", "F95": "La14 2.32, La15 2.37", "La15": "8 F at 2.37 to 2.96"}, "gap_eV": {"r²SCAN+rVV10": 6.39, "HSE06-D3(BJ)": 8.53}, "dipole_e_Å": 0.2, "positions_Å": "La15 0.14 2.26 14.46; F73 4.30 2.24 11.92; F81 4.04 4.77 13.41; F82 2.01 1.29 13.35; F83 4.10 -0.75 15.29; F84 -5.83 3.83 15.07; F94 6.53 1.07 13.49; F95 1.17 0.60 15.81"}, {"state": "LaF₃(CO)", "formula": "LaCOF₃", "bonded_neighbours_Å": {"La1": "F2 2.12, F4 2.12, F3 2.12, C5 3.06"}, "bader_charges_e": {"La1": 2.23, "F2": -0.75, "F3": -0.75, "F4": -0.75, "C5": 1.18}, "homo_lumo_gap_eV": {"r²SCAN+rVV10": 4.66, "HSE06-D3(BJ)": 6.21}, "positions_Å": "La1 10.11 8.38 7.93; F2 10.51 9.35 9.76; F3 11.00 6.47 7.71; F4 10.17 9.61 6.21; C5 7.11 7.85 8.18; O6 6.01 7.69 8.27"}, {"state": "LaF₃", "formula": "LaF₃", "bonded_neighbours_Å": {"La1": "F2 2.10, F3 2.10, F4 2.10"}, "bader_charges_e": {"La1": 2.24, "F4": -0.75}}]}, "run_times": ["r²SCAN+rVV10 relaxation in our DFT code, with the learned potential PET-MAD choosing the steps, 9 runs (104 to 110 atoms): 36 to 163 s each on 16 vCPUs (AMD EPYC).", "r²SCAN+rVV10 single point in our DFT code, with a search for lower electronic states, 9 runs (104 to 110 atoms): 54 to 94 s each on 16 vCPUs (AMD EPYC).", "search for low forms with the learned potential PET-MAD and D3(BJ), 5 runs (104 to 110 atoms): 1,082 to 3,701 s each on 16 vCPUs (AMD EPYC, Intel Xeon).", "search for low forms with the learned potential PET-MAD and D3(BJ) (108 atoms): 1,878 s on 32 vCPUs (AMD EPYC).", "rev-vdW-DF2 single point in our DFT code, with a search for lower electronic states, 4 runs (104 to 110 atoms): 42 to 57 s each on 16 vCPUs (AMD EPYC).", "RPBE single point in our DFT code, with a search for lower electronic states, 4 runs (104 to 110 atoms): 34 to 90 s each on 16 vCPUs (AMD EPYC, Intel Xeon).", "HSE06-D3(BJ) single point in our DFT code, with a search for lower electronic states, 2 runs (104 to 108 atoms): 15 to 16 s each on one H100.", "ωB97M-V single point in our DFT code, with a search for lower electronic states, 3 runs (104 to 108 atoms): 33 to 36 s each on one H200.", "HSE06-D3(BJ) single point in our DFT code, with a search for lower electronic states (110 atoms): 285 s on 16 vCPUs (AMD EPYC).", "ωB97M-V single point in our DFT code, with a search for lower electronic states (110 atoms): 840 s on 16 vCPUs (AMD EPYC).", "search for a molecule's low forms with the learned potential OrbMol-v2, 3 runs (3 to 6 atoms): 7 to 21 s each on 8 vCPUs (AMD EPYC).", "r²SCAN+rVV10 relaxation of a molecule in our DFT code, with the learned potential OrbMol-v2 choosing the steps, 3 runs (2 to 6 atoms): 11 to 41 s each on 16 vCPUs (AMD EPYC, Intel Xeon).", "r²SCAN+rVV10 single point of a molecule in our DFT code, with a search for lower electronic states, 3 runs (2 to 6 atoms): 30 to 94 s each on 8 vCPUs (AMD EPYC, AMD EPYC 9755).", "rev-vdW-DF2 single point of a molecule in our DFT code, with a search for lower electronic states, 3 runs (2 to 6 atoms): 18 to 74 s each on 8 vCPUs (AMD EPYC, AMD EPYC 9755).", "RPBE single point of a molecule in our DFT code, with a search for lower electronic states, 3 runs (2 to 6 atoms): 11 to 39 s each on 8 vCPUs (AMD EPYC, AMD EPYC 9755).", "HSE06-D3(BJ) single point of a molecule in our DFT code, with a search for lower electronic states, 2 runs (2 to 4 atoms): 18 to 27 s each on 8 vCPUs (AMD EPYC).", "ωB97M-V single point of a molecule in our DFT code, with a search for lower electronic states, 2 runs (2 to 4 atoms): 84 to 92 s each on 8 vCPUs (AMD EPYC).", "HSE06-D3(BJ) single point of a molecule in our DFT code, with a search for lower electronic states (6 atoms): 57 s on 16 vCPUs (AMD EPYC 9755).", "ωB97M-V single point of a molecule in our DFT code, with a search for lower electronic states (6 atoms): 179 s on 16 vCPUs (AMD EPYC 9755).", "HSE06-D3(BJ) single point in our DFT code, with a search for lower electronic states (104 atoms): 16 s on one H200.", "r²SCAN+rVV10 single point of the bulk crystal in our DFT code, with a search for lower electronic states (24 atoms): 11 s on 16 vCPUs (AMD EPYC).", "rev-vdW-DF2 single point of the bulk crystal in our DFT code, with a search for lower electronic states (24 atoms): 9 s on 16 vCPUs (AMD EPYC).", "RPBE single point of the bulk crystal in our DFT code, with a search for lower electronic states (24 atoms): 9 s on 16 vCPUs (AMD EPYC).", "HSE06-D3(BJ) single point of the bulk crystal in our DFT code, with a search for lower electronic states (24 atoms): 364 s on 16 vCPUs (AMD EPYC).", "ωB97M-V single point of the bulk crystal in our DFT code, with a search for lower electronic states (24 atoms): 36 s on one H200."]}